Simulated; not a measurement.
{"formula": "La10Ga3As3", "space_group": "P-62m", "property": "electric field gradients and quadrupole couplings", "method": {"name": "r²SCAN", "program": "dft", "known_error": "In our tests on 74 crystals, none a known magnet or with a U, 83 quadrupole couplings lay typically 10% from the measured ones, but small ones can be far off, and in four salts with nearly degenerate d orbitals Fe's Mössbauer splittings were mostly 1.6 to 3 times too large."}, "notes": ["The gradients are for atoms at rest. Vzz is the tensor's principal value of largest size. A coupling is the size of eQVzz/h, for the isotope's tabulated quadrupole moment Q (Stone, IAEA, INDC(NDS)-0833, 2021). A site's number counts its element's sites in the structure's order.", "At La1, La2, La3 and Ga, a coarser mesh of k-points may change the gradient by up to a quarter, or by 0.04 × 10²¹ V/m² where it is small.", "The gradients are those of the magnetic state, whose order, uneven filling of the orbitals or slight distortion can give a site a gradient or an asymmetry that the structure's symmetry forbids. Where it makes a site's atoms differ, the largest is given. An NQR line leaves out the hyperfine field of that order, which would split it."], "caution": "The crystal's structure or ground state is in some doubt; see the notes after the results.", "structure": {"cell": {"a": 9.058, "c": 6.8}, "sites": [["La", "3f", 0.2531, 0, 0], ["La", "3g", 0.7531, 0, 0.5], ["La", "4h", "1/3", "2/3", 0.2666], ["Ga", "3f", 0.6087, 0, 0], ["As", "3g", 0.3831, 0, 0.5]], "relaxed_in": "r²SCAN", "starting_structure": "a guess, made by putting other elements into a known structure and scaling its cell"}, "values": {"sites": {"La1": {"Vzz_1e21_V_per_m2": -10.2, "asymmetry": 0.05, "isotope": "139La", "quadrupole_coupling_size_MHz": 50.6, "highest_NQR_line_MHz": 10.8}, "La2": {"Vzz_1e21_V_per_m2": -10.3, "asymmetry": 0.61, "isotope": "139La", "quadrupole_coupling_size_MHz": 51.2, "highest_NQR_line_MHz": 10.5}, "La3": {"Vzz_1e21_V_per_m2": 8.07, "asymmetry": 0.0, "isotope": "139La", "quadrupole_coupling_size_MHz": 40.2, "highest_NQR_line_MHz": 8.62}, "Ga": {"Vzz_1e21_V_per_m2": 2.73, "asymmetry": 0.18, "isotope": "69Ga", "quadrupole_coupling_size_MHz": 11.3, "highest_NQR_line_MHz": 5.67}, "As": {"Vzz_1e21_V_per_m2": 6.62, "asymmetry": 0.61, "Vzz_axis": "along c", "isotope": "75As", "quadrupole_coupling_size_MHz": 49.8, "highest_NQR_line_MHz": 26.4}}}, "ground_state": {"method": "r²SCAN", "program": "dft", "energy_above_hull_meV_per_atom": 86, "magnetic_order": "ferromagnetic", "kind_of_order_is_decided_in_this_method": false}, "notes_on_the_results": {"notes": ["By Löwdin's projections, As's p orbital along the axis of Vzz holds 1.26 electrons, and the two across it 1.28 each on average. These counts move charge from anions to cations, so they compare only between sites with like neighbours, and to about 0.03 electron. In our tests an imbalance of under 0.2 electron followed the gradient poorly.", "The remaining notes are on the crystal's structure and ground state.", "The magnetic order is undecided, since the lowest states are too close to rank with confidence. DFT often gives a metal weak moments that the real one lacks, so this one's may not be real."]}, "run_times": {"this_property": ["r²SCAN single point with electric field gradients, 2 runs (16 atoms, spin-polarised): 87 s (490 k-points) and 2.4 min (288 k-points) on 16 vCPUs (AMD EPYC).", "r²SCAN single point (16 atoms, 288 k-points, spin-polarised): 1.7 min on 16 vCPUs (AMD EPYC).", "Together these used 90 vCPU-minutes."]}}